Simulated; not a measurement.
{"formula": "Bi6GaO12", "space_group": "R-3", "property": "relaxed structure and formation energy", "method": {"name": "r²SCAN", "program": "dft", "known_error": "On oxides and halides in our tests, it missed measured formation enthalpies by 0.07 eV per atom and volumes by 1% on average. Its competing phases and elements may have used one too. Put on one zero, their energies agreed within 0.13 meV per atom in nine of ten, but about one magnetic run in fifty ended in another state."}, "notes": ["A learned potential took the relaxation's first steps, and DFT finished it. No distortion of lower symmetry was looked for, except any that an order of spins or orbitals brings, so the crystal may be unstable against one.", "The hull is built from a list of measured and predicted phases of these elements, in the same method. Most of those were relaxed by a learned potential and then loosely by DFT, which in a few left the potential's cell as it was.", "Without spin–orbit coupling, which lowers free atoms of Tl, Pb, Bi and Po, the cohesive energy is too high.", "The states at the Fermi level are averaged over about 0.1 eV.", "A label such as O1 counts that element's sites, in the structure's order.", "The formation energy is relative to rhombohedral Bi, α-Ga and O₂ molecules.", "Our list of phases has no other structure of this formula, so none was compared.", "Without a U, r²SCAN can turn an insulating oxide or halide with moments into a metal.", "r²SCAN can give a metal moments that are too large, or that the real one lacks, and can choose the wrong order."], "caution": "Some of these results are doubtful; see the notes after them.", "values": {"formation_energy_eV_per_atom": -1.175, "energy_above_hull_meV_per_atom": 141, "cohesive_energy_eV_per_atom": 3.84, "band_gap_eV": 0.0, "states_at_fermi_level_per_eV_per_atom": 0.56, "unenhanced_sommerfeld_coefficient_mJ_per_K2_per_mol_of_atoms": 1.31, "density_g_per_cm3": 9.16, "volume_Å3_per_atom": 14.46, "magnetic_order": "ferromagnetic", "kind_of_order_is_decided_in_this_method": false, "net_moment_μB_per_formula_unit": 1.73, "formation_energy_with_spin_orbit_eV_per_atom": -1.022, "band_gap_with_spin_orbit_eV": 0.0, "states_at_fermi_level_with_spin_orbit_per_eV_per_atom": 0.55, "dimensions_of_bonding": 3, "is_polar": false, "nearest_neighbours_Å": {"Ga–O": 2.02, "Bi–O": 2.2}, "neighbours": {"Bi": "7 O at 2.20 to 2.70 Å", "Ga": "6 O at 2.02 Å [GaO₆ octahedron, angles 85 to 95°]", "O1": "4 Bi (3 at 2.20 to 2.40 and 1 at 2.70 Å)", "O2": "1 Ga at 2.02 Å and 3 Bi (1 at 2.20, 1 at 2.49 and 1 at 2.60 Å)"}, "shortest_distances_of_other_pairs_Å": {"Bi–Bi": 3.65, "Bi–Ga": 3.65}, "lowest_mixture_of_other_formulas": [{"formula": "Bi4O7", "space_group": "P-1", "share_of_atoms": 0.724, "formation_energy_eV_per_atom": -1.197, "structure_is_from": "the Materials Project"}, {"formula": "Bi2Ga4O9", "space_group": "Pbam", "share_of_atoms": 0.197, "formation_energy_eV_per_atom": -1.841, "structure_is_from": "the Materials Project"}, {"formula": "BiO2", "space_group": "C2/c", "share_of_atoms": 0.079, "formation_energy_eV_per_atom": -1.1, "structure_is_from": "the Materials Project"}], "energy_above_that_mixture_meV_per_atom": 141}, "structure": {"cell": {"a": 10.014, "c": 9.49}, "sites": [["Bi", "18f", 0.0525, 0.2554, 0.6674], ["Ga", "3a", 0, 0, 0], ["O", "18f", 0.0398, 0.2121, 0.3862], ["O", "18f", 0.0486, 0.1912, 0.8896]], "relaxed_in": "r²SCAN", "before_relaxation": {"source": "a calculated one from the Alexandria database", "space_group": "R-3", "cell": {"a": 10.116, "c": 9.552}, "sites": [["Bi", "18f", 0.0533, 0.2598, 0.6617], ["Ga", "3a", 0, 0, 0], ["O", "18f", 0.0396, 0.2172, 0.3919], ["O", "18f", 0.0458, 0.1937, 0.892]]}}, "notes_on_the_results": {"notes": ["The values with spin–orbit coupling rest on a further run, with no atom moved and the spins started along c. All the others leave it out. In our tests on four compounds of Pb, formation energies lay 0.12 eV per atom below measured enthalpies on average without the coupling, and 0.03 below with it. The coupling's change in the states at the Fermi level is only rough, above all near a band's edge, since its tetrahedra aren't corrected for the bands' curvature.", "Through its 7 O, Bi shares edges with 8 Bi and 1 Ga, and corners with 2 Bi and 1 Ga. Through its 6 O, Ga shares edges with 6 Bi, and corners with 6 Bi.", "The magnetic order is undecided, since the lowest states are too close to rank with confidence.", "By the formula's charges, its Bi has a partly filled s shell, so in the real crystal those ions may split into two valences, and have no moments. In our tests the lowest forms of BaBiO₃, SrBiO₃ and BiO₂ had two Bi sites and no moments."]}, "run_times": {"relaxation_and_ground_state": ["The learned potential PET-MAD, first guess at the structure, which DFT may not use (19 atoms): 11 s on 4 vCPUs (AMD EPYC).", "r²SCAN single point, 13 runs: from 6 s (19 atoms, 81 k-points, light settings) to 1.8 min (19 atoms, 81 k-points, spin-polarised, light settings) on 4 vCPUs, summing to 6.9 min.", "r²SCAN single point (19 atoms, 325 k-points, spin-polarised): 4 s on one H100 GPU.", "r²SCAN relaxation, 2 runs (19 atoms, 160 k-points, 7 steps): 34 s and 2.4 min (spin-polarised) on 4 vCPUs (Intel Xeon).", "r²SCAN single point with band energies, 3 runs (19 atoms, 325 k-points, spin-polarised): from 22 s (bands at 45 k-points) to 35 s (bands at 156 k-points) on 16 vCPUs (AMD EPYC), summing to 80 s.", "r²SCAN single point with density of states (19 atoms, 81 k-points, 648-point k-mesh for the density of states, spin-polarised): 15 s on 16 vCPUs (AMD EPYC).", "r²SCAN+SOC single point with density of states (19 atoms, 81 k-points, 648-point k-mesh for the density of states): 19 s on one H100 GPU.", "Together these used 66 vCPU-minutes and 23 s of an H100."]}}